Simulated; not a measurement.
{"formula": "Sm2Fe2O3Se2", "space_group": "I4/mmm", "property": "effective masses", "method": {"name": "r²SCAN without spin–orbit coupling or phonons, as the bare bands' conductivity masses, averaged over each edge's carriers at 300 K", "program": "Our DFT code and BoltzTraP2 26.3.1", "known_error": "We have no test on magnets or on bands as narrow as its electrons' and holes', whose masses depend strongly on the functional, and whose real carriers often hop as small polarons."}, "notes": ["A carrier's mass is the harmonic mean over directions.", "The distance to the next band is the least at one k-point, among the states within 0.1 eV of the edge.", "The masses are averaged over magnetic domains.", "Real 4f levels, which are left out, can lie within the gap, and then take the place of a band edge.", "The moments are held in their order, which a real crystal may have lost at 300 K. Another order, even of nearly the same energy, can halve or double a heavy mass.", "Values are capped at 50 mₑ. A heavier mass is only rough, and the interpolation's noise can make it far too light.", "The magnetic cell is 4 times as large as the crystal's primitive cell. That folds the bands, so the next band can be the same one, brought from another wavevector.", "The remaining notes are on the crystal's structure and ground state.", "Sm is calculated as trivalent, with its 4f electrons held in the core, so their moment and levels are left out. Its PAW file is pslibrary's, regenerated with an added f projector that was set by agreement with VASP.", "Sm's empty 4f level may really lie below the conduction band, and narrow the gap.", "r²SCAN can choose the wrong magnetic order, or give one to a crystal that really has none.", "r²SCAN puts the magnetic metals Cr, Fe and Co too low in energy beside many of their compounds, so this crystal's energy above the hull may be too high."], "caution": "Some of these results are doubtful; see the notes after them.", "structure": {"cell": {"a": 3.985, "c": 18.636}, "sites": [["Sm", "4e", 0, 0, 0.1881], ["Fe", "4c", 0, 0.5, 0], ["O", "2a", 0, 0, 0], ["O", "4d", 0, 0.5, 0.25], ["Se", "4e", 0, 0, 0.4014]], "relaxed_in": "r²SCAN", "starting_structure": "a calculated one from the Materials Project"}, "values": {"electron_mass_mₑ": 18, "electron_masses_by_direction_mₑ": {"in the ab plane": 13, "along c": "over 50"}, "electron_density_of_states_mass_mₑ": 9.7, "effective_density_of_conduction_states_at_300_K_per_cm3": 7.6e+20, "distance_to_the_next_conduction_band_of_its_spin_eV": 0.4, "hole_mass_mₑ": 5.1, "hole_masses_by_direction_mₑ": {"in the ab plane": 3.4, "along c": "over 50"}, "hole_density_of_states_mass_mₑ": 6.1, "effective_density_of_valence_states_at_300_K_per_cm3": 3.8e+20, "distance_to_the_next_valence_band_of_its_spin_eV": 0.2}, "ground_state": {"method": "r²SCAN", "program": "our DFT code", "energy_above_hull_meV_per_atom": 57, "magnetic_order_without_4f_moments": "antiferromagnetic"}, "notes_on_the_results": {"notes": ["Electrons: 12.9 mₑ in the ab plane and 130 along c, with a harmonic mean of 18.4. Their density-of-states mass, with all bands and valleys, is 9.74 mₑ. At the edge's own wavevector, the next band of its spin lies 0.55 eV higher. Among the states within 0.1 eV of the edge, that vertical distance falls to about 0.40 eV.", "Holes: 3.38 mₑ in the ab plane and 7000 along c, with a harmonic mean of 5.07. Their density-of-states mass, with all bands and valleys, is 6.13 mₑ. At the edge's own wavevector, the next band of its spin lies 0.30 eV lower. Among the states within 0.1 eV of the edge, that vertical distance falls to about 0.20 eV.", "HSE06 puts a band edge in another valley, so the masses may differ from these.", "The gap of these bands, 0.56 eV, is well under HSE06's, 2.85, but HSE06 can overstate the gaps of such compounds, so either may be the nearer.", "The real crystal may be a metal, without these band edges.", "The remaining notes are on the crystal's structure and ground state.", "Without a U, the gap in r²SCAN of a compound with moments on an open d shell can be several times too narrow."]}, "run_times": {"this_property": ["Our DFT code, r²SCAN single point with band energies, 5 runs (36 atoms, 75 k-points, spin-polarised): from 49 s (bands at 33 k-points) to 3.9 min (bands at 320 k-points) on 16 vCPUs (AMD EPYC), summing to 12 min.", "BoltzTraP2, band interpolation and Boltzmann transport (36 atoms, 12 bands, 220 irreducible k-points): 5 s on 4 vCPUs (AMD EPYC).", "Together these used 3.3 vCPU-hours."]}}